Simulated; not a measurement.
{"formula": "Ba4In2Te2Se5", "space_group": "P4/mbm", "property": "refractive index and optical absorption", "method": {"name": "r²SCAN+rVV10 by independent particles, moved to HSE06's gap, without excitons, local fields, phonons or spin–orbit coupling", "program": "dft", "known_error": "In our tests on 54 crystals with direct gaps over 1.2 eV, it missed the refractive index measured below the gap by 3% on average, while Abbe numbers were about a quarter too high, and absorption near the edge was often only half the measured."}, "notes": ["If p, d or f levels of Te form a band edge, spin–orbit coupling mixes them, which can brighten a weak or forbidden transition, though not one that parity forbids, and can shrink the spread between polarisations.", "The onsets share the error of HSE06's gap. In our tests on 150 semiconductors to which it gave 1 to 4 eV, HSE06 missed the measured gap by 0.3 eV on average, and was up to about 1 eV too narrow in ionic ones.", "The remaining notes are on the crystal's structure and ground state.", "The gap in r²SCAN+rVV10 is typically 20 to 30% too narrow, by our tests.", "With spin–orbit coupling a gap in r²SCAN+rVV10 is usually too narrow, so it needn't be nearer the real one than the gap without."], "caution": "Some of these results are doubtful; see the notes after them.", "values": {"refractive_index_at_long_wavelengths": 2.51, "electronic_permittivity": 6.3, "refractive_index_at_589_nm": 2.71, "refractive_index_at_589_nm_by_polarisation": {"across c": 2.67, "along c": 2.8}, "birefringence_at_long_wavelengths": 0.109, "birefringence_at_589_nm": 0.137, "abbe_number": null, "onset_of_direct_absorption_at_1_per_μm_eV": 2.95, "onset_above_band_gap_eV": 0.29, "onset_of_direct_absorption_at_10_per_μm_eV": 3.2, "direct_absorption_at_589_nm_per_μm": 0, "efficiency_of_an_ideal_solar_cell_0.5_μm_thick_by_direct_absorption_percent": 5.4}, "structure": {"cell": {"a": 8.605, "c": 11.338}, "sites": [["Ba", "4e", 0, 0, 0.2867], ["Ba", "4g", 0.155, 0.655, 0], ["In", "4f", 0, 0.5, 0.345], ["Te", "4h", 0.1815, 0.6815, 0.5], ["Se", "2a", 0, 0, 0], ["Se", "8k", 0.3408, 0.8408, 0.1977]], "relaxed_in": "r²SCAN+rVV10", "starting_structure": "a calculated one from the Materials Project"}, "ground_state": {"method": "r²SCAN+rVV10", "program": "dft", "energy_above_hull_meV_per_atom": 0, "magnetic_order": "none"}, "notes_on_the_results": {"notes": ["Every transition is moved up by 0.50 eV, which makes the least direct gap 2.71 eV, as in HSE06. The band gap in HSE06 is 2.66 eV, and without phonons nothing is absorbed between the two.", "The transition across r²SCAN+rVV10's least direct gap, at Γ, is forbidden or nearly so: its Kane energy 2|p|²/m is under 0.01 eV. The first transition at that point whose mean Kane energy is 1 eV or more lies 0.28 eV higher.", "Some polarisation reaches 1 per μm at 2.94 eV, and at 3.05 eV all of them do, a spread of 0.12 eV. By axis, it is first reached at 2.94 eV across c and 3.05 eV along c.", "Up to 10 eV, the mean ε₂, smoothed, has peaks of 6.1 at 3.8 eV and 11 at 5.7 eV.", "The mean index rises by 0.1954 from 656 to 486 nm, for an Abbe number of 8.8, which doesn't count, since the crystal absorbs at or near those wavelengths.", "Sunlight (AM1.5G) offers 4.4 mA/cm² above the band gap of 2.66 eV, of which a film 500 nm thick on a mirror, with no reflection at its front, absorbs 2.5. With only the radiative loss of a perfect absorber with that gap, a film's efficiency would be 5.4%.", "Spin–orbit coupling, which is left out, narrows the least direct gap by 0.19 eV, and may move the onsets by as much.", "The remaining notes are on the crystal's structure and ground state.", "The ground state's band edges weren't searched for again with spin–orbit coupling, so its gap with that may be too wide."]}, "run_times": {"this_property": ["HSE06 single point with band energies (26 atoms, 18 k-points, bands at 6 k-points): 48 s on 32 vCPUs (Intel Xeon).", "r²SCAN+rVV10 single point with independent-particle optics, 2 runs (26 atoms, 36 k-points): 21 s (1 k-point for the optics, 91 empty bands) and 13 min (185 empty bands) on 16 vCPUs (AMD EPYC).", "Together these used 3.9 vCPU-hours."]}}